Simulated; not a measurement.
{"formula": "TbFeO3", "space_group": "Pnma", "property": "the electronic and static permittivities, Born charges and optical vibrations at Γ", "method": {"name": "the dielectric response, starting from the crystal as relaxed in r²SCAN+D4", "program": "our DFT code", "run_in": "r²SCAN+D4, with HSE06's ε∞", "as_run": ["Our DFT code calculated the vibrations at Γ and the Born charges in r²SCAN+D4, from the forces and the Berry phases with atoms moved, for the relaxed crystal, in its magnetic order. Perturbation theory here doesn't take that functional with spin, so the electronic permittivity is HSE06's, on the same structure. In our tests HSE06's electronic permittivity was 5% below the measured one in MnO, and 7 to 25% below PBEsol+U's in four oxides."], "by_quantity": ["birefringence: HSE06, on the structure from r²SCAN+D4, of the electrons alone, at long wavelengths; in size", "electronic permittivity: HSE06, on the structure from r²SCAN+D4", "refractive index: HSE06, on the structure from r²SCAN+D4, of the electrons alone, at long wavelengths"], "in_general": "Perturbation theory gives the electronic permittivity and, except in most magnets, the Born charges. Where it can't take the ground state's functional, another stands in. Harmonic vibrations give the ions' part. Against measurements, r²SCAN's electronic permittivity was typically 5% off (HSE06's 2%), at worst 31% high or 66% low, and the top frequency 3%. Across 120 crystals, r²SCAN's static permittivity was typically 4% off below 20, and 21% above. Our DFT code gives the electrons' response and force constants. A repeat uses VASP. Our own scripts take slopes where runs give only forces or Berry phases, impose symmetry and sum rules, find the modes, and apply Gonze and Lee's formulas.", "caveats": ["Our PAW files hold the 4f electrons of Tb in the core, as those of a trivalent ion, so its 4f moments and levels are left out unless a method treats that shell by name."]}, "notes": ["Our DFT code calculated the vibrations at Γ and the Born charges in r²SCAN+D4, from the forces and the Berry phases with atoms moved, for the relaxed crystal, in its magnetic order. Perturbation theory here doesn't take that functional with spin, so the electronic permittivity is HSE06's, on the same structure. In our tests HSE06's electronic permittivity was 5% below the measured one in MnO, and 7 to 25% below PBEsol+U's in four oxides."], "values": {"electronic_permittivity": "5.01 (in HSE06, on the structure from r²SCAN+D4)", "static_permittivity": 27.7, "refractive_index": "2.238 (in HSE06, on the structure from r²SCAN+D4)", "birefringence": "0.048 (in HSE06, on the structure from r²SCAN+D4)", "lowest_optical_vibration_at_Γ_in_cm⁻¹": "81 (in r²SCAN+D4)", "highest_vibration_at_Γ_without_the_longitudinal_shift_in_cm⁻¹": "634 (in r²SCAN+D4)", "highest_vibration_at_Γ_with_the_longitudinal_shift_in_cm⁻¹": 682}, "structure": {"cell": {"a": 5.599, "b": 7.592, "c": 5.27}, "sites": [["Tb", "4c", 0.0695, 0.25, 0.4811], ["Fe", "4a", 0, 0, 0], ["O", "4c", 0.4635, 0.25, 0.6083], ["O", "8d", 0.1962, 0.5557, 0.6937]], "relaxed_in": "r²SCAN+D4", "starting_structure": "a measured one from the Crystallography Open Database"}, "notes_on_the_results": {"notes": ["Electronic permittivity ε∞, with the ions held: 5.12 along a, 4.90 along b and 5.01 along c, with a mean of 5.01. Well below the gap and above the vibrations, the mean gives a refractive index of 2.238, and the birefringence is 0.048.", "Born charges in e, as means over directions: Tb +3.89, Fe +4.32, O1 −2.75 (principal values −3.44, −2.81 and −2.00), O2 −2.73 (principal values −3.57, −2.42 and −2.21).", "Static permittivity, with the ions free and the cell held: 27.1 along a, 27.4 along b and 28.5 along c, with a mean of 27.7. Of the 22.7 that the ions add to the mean, 4.12 comes from the vibration at 237 cm⁻¹ (kinetic energy 61% Fe and 36% O), 3.57 from that at 235 cm⁻¹ (59% O and 35% Fe) and 3.06 from that at 304 cm⁻¹ (58% Fe and 40% O). The lowest vibration that adds 0.1 or more is at 110 cm⁻¹ (78% Tb and 20% Fe), and adds 0.12. The polar vibrations' mean frequency, weighted by what each adds and taken over inverse squares, is 233 cm⁻¹.", "Optical vibrations at Γ, without the longitudinal shift, run from 81 to 634 cm⁻¹, and number 57. The lowest one's kinetic energy is 81% Tb and 10% O, and the highest one's 100% O. With the field that a long polar wave brings, the highest frequency in any direction is 682 cm⁻¹, and that vibration's kinetic energy is 81% O and 15% Fe.", "For comparison, the crystal was relaxed again and calculated wholly in PBEsol, with a U of 3.5 eV on Fe, without dispersion forces. Its volume there is 0.2% larger. That gives a mean electronic permittivity of 6.45 and a static one of 26.6, with the lowest vibration at 78 cm⁻¹."]}, "run_times": {"this_calculation": ["Our DFT code, r²SCAN+D4 finite-difference Γ-point phonons with their ground state (20 atoms, 72 k-points, spin-polarised): 7.7 min on 16 vCPUs (AMD EPYC).", "Our DFT code, r²SCAN+D4 single point with Berry-phase polarisation, 18 runs (20 atoms, 144 k-points, spin-polarised): 83 s to 3.4 min each on 16 vCPUs, summing to 40 min.", "Our DFT code, HSE06 single point (20 atoms, 24 k-points, spin-polarised): 3.1 min on 16 vCPUs (AMD EPYC).", "Our DFT code, HSE06 DFPT permittivity and Born charges with their ground state (20 atoms, 24 k-points, spin-polarised): 17 min on 32 vCPUs (Intel Xeon).", "Our DFT code, PBEsol+U single point (20 atoms, 54 k-points, spin-polarised): 44 s on 4 vCPUs (Intel Xeon).", "Our DFT code, PBEsol+U single point (20 atoms, 180 k-points, spin-polarised): 16 s on 16 vCPUs (AMD EPYC).", "Our DFT code, PBEsol+U relaxation (20 atoms, 54 k-points, spin-polarised, 6 steps): 78 s on 16 vCPUs (AMD EPYC).", "Our DFT code, PBEsol+U single point with band energies, 2 runs (20 atoms, 180 k-points, spin-polarised): 16 s (bands at 5 k-points) and 26 s (bands at 102 k-points) on 16 vCPUs (AMD EPYC).", "Our DFT code, PBEsol+U DFPT Γ-point phonons, permittivity and Born charges with their ground state (20 atoms, 72 k-points, 288-point k-mesh for the field's response in a reduced basis, spin-polarised): 27 min on 16 vCPUs (Intel Xeon).", "Together these used 31 vCPU-hours."]}}